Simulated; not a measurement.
{"fragment": "N2H4", "formula": "H4N2", "face": "Ru(10-15)", "about": "Part of a network of reactions for the thermal atomic layer deposition of Ru on itself. The slab was cut from the crystal at rev-vdW-DF2's lattice (a = 2.711, c = 4.276 Å), and is 7.2 Å thick, with its lowest 50% of atoms held. It has narrow (0001) terraces, between steps of both close-packed sorts. In rev-vdW-DF2's tests of this slab with Cl, CO and an adatom, a finer k-mesh than the energies' moved an energy of adsorption by up to 0.01 eV (0.6%), a wider cell (where the site was the same) by 0.01 eV (0.6%), and more held layers by 0.13 eV (7.0%), where the percentages are of those energies' mean size.", "method": "Plane-wave PAW DFT. rev-vdW-DF2 made the structures and vibrations, from starts that learned potentials proposed, and r²SCAN+rVV10, optB88-vdW and RPBE are single points on those structures. optB88-vdW is close kin to rev-vdW-DF2, so their agreement shows little, and RPBE has no dispersion, so it binds large fragments too weakly. A star marks what is adsorbed. Each fragment is alone in its cell on a clean face, where a film that grows is crowded and rough. Energies are electronic, with no zero-point energy unless they say so. The slab is Ru80, with its lowest 40 atoms held, in a cell of 1.35 nm² by 22.5 Å, with a dipole correction. Its k-mesh is 2×2 shifted for structures and 3×3 for energies, which are extrapolated from a Gaussian smearing of 0.2 eV. Each energy had a search for lower electronic states. rev-vdW-DF2's also tested for a magnet, and the other methods have spin only where it found one. Free molecules and solids were relaxed in rev-vdW-DF2 too, in cells and meshes of their own, and each method has one cutoff for them and the slab. Atoms count as bonded within 1.22 times the sum of their covalent radii plus 0.1 Å, and hollows of different stacking aren't told apart. Wavenumbers are with the slab held still, so by the reduced mass the stretch of a bond to one of its atoms is too low, by up to about half where that atom is much the lighter.", "search": "The learned potential PET-MAD relaxed 40 starts, which were made by docking it at random sites. It then tried 16 changes to the lowest. Another learned potential relaxed 96 more starts. DFT relaxed 4 of the proposed structures.", "known_errors": ["Against 9 binding energies of H, O and small molecules on Ru, Rh and Ir, derived from measurements, the mean absolute error was 0.33 eV (29% of the mean size) in rev-vdW-DF2, 0.49 (43%) in r²SCAN+rVV10, 0.33 (29%) in optB88-vdW and 0.29 (25%) in RPBE. In rev-vdW-DF2, all of them were too strong. RPBE's error is mostly that of NH₃ and two alkanes, which it binds too weakly or not at all. In rev-vdW-DF2, 7 differences between them of over 0.2 eV (0.61 on average) were 25% off, and 100% had the right sign. So rev-vdW-DF2 missed our pass mark (0.2 eV and 25%, with differences under 50% off and 85% right in sign). Trends between faces are barely tested. No measured case had a halogen, a precursor or a large ligand, or was on Mo or a compound.", "A random 75 early fragments were searched again, about three times as hard and from another seed. In rev-vdW-DF2 that found a state over 0.1 eV lower (3% of a mean formation energy) in 6 of them, by at most 0.8 eV. The larger ones among them had had about 50 to 65 starts on PET-MAD, where later ones have 112."], "adsorption_energy_eV": {"reaction": "N2H4(g) → N2H4*", "rev-vdW-DF2": -2.04, "r²SCAN+rVV10": -2.25, "optB88-vdW": -2.0, "RPBE": -1.19, "range": "1.06 eV, 57% of their mean size (0.25 eV without RPBE)", "signs": "agree"}, "formation_energy_eV": {"reaction": "2 NH3(g) → N2H4* + H2(g)", "rev-vdW-DF2": -0.15, "r²SCAN+rVV10": -0.2, "optB88-vdW": -0.12, "RPBE": 0.82, "range": "1.02 eV, 316% of their mean size (0.08 eV without RPBE)", "signs": "differ, but only by RPBE's"}, "desorption": {"about": "Whole, by detailed balance with an ideal gas, assuming that every collision sticks with no barrier, on 15 sites a nm². It may react sooner. The adsorbate's atoms vibrate harmonically on a rigid slab, with imaginary modes and those under 50 cm⁻¹ raised to that, which understates the entropy of what is loosely bound.", "°C": [200, 300, 400], "rev-vdW-DF2_zero_point_change_on_adsorbing_eV": 0.07, "free_energy_of_adsorption_at_10_Pa_eV": {"rev-vdW-DF2": [-0.78, -0.52, -0.27], "r²SCAN+rVV10": [-0.98, -0.72, -0.47], "optB88-vdW": [-0.73, -0.48, -0.23], "RPBE": [0.08, 0.33, 0.58]}, "log10_rate_constant_per_s": {"rev-vdW-DF2": [-4.1, -0.5, 2.0], "r²SCAN+rVV10": [-6.2, -2.2, 0.5], "optB88-vdW": [-3.6, -0.1, 2.4], "RPBE": [5.0, 7.0, 8.4], "range": [11.2, 9.2, 7.9], "range_without_RPBE": [2.6, 2.1, 1.9]}}, "in_rev-vdW-DF2": {"bonded": "N to 1 Ru (×2)", "bonds_to_the_slab_Å": {"N1–Ru(s)": [2.19], "N4–Ru(s)": [2.2]}, "own_bonds_Å": {"N1–H2": 1.03, "N1–H3": 1.02, "N1–N4": 1.47, "N4–H5": 1.04, "N4–H6": 1.03}, "bader_charge_e": 0.17, "bader_charges_e": {"N1": -0.69, "H2": 0.39, "H3": 0.4, "N4": -0.7, "H5": 0.4, "H6": 0.38}, "work_function_eV": {"clean": 4.87, "with_it": 3.89}, "d_band_centre_of_the_bonded_atoms_when_clean_eV": -1.32, "largest_move_of_a_slab_atom_Å": 0.05, "wavenumbers_cm-1": "62 146 153 314 374 500 533 871 1039 1080 1157 1329 1531 1552 3064 3286 3319 3413", "poses_and_their_eV_above_it_on_the_structures_mesh": [["N to 1 Ru (×2)", 0.0], ["N to 1 Ru (×2)", 0.22], ["N to 1 Ru (×2)", 0.26], ["N to 1 Ru", 0.45]], "structure_Å": "N1 0.00 0.00 1.78; H2 -0.78 -0.62 2.04; H3 0.71 0.00 2.52; N4 -0.47 1.38 1.59; H5 -1.40 1.31 1.13; H6 -0.57 1.87 2.49; Ru(s) 0.96 -0.50 -0.12; Ru(s) 0.68 2.17 -0.11"}, "run_times": ["a search for a fragment's poses with the learned potential PET-MAD (86 atoms): 300 s on 16 vCPUs (Intel Xeon).", "relaxations with a learned potential, and not DFT (86 atoms): 21 s on one shared H100.", "rev-vdW-DF2 relaxation of a slab, 5 runs (80 to 86 atoms): 45 to 474 s each on 16 vCPUs (AMD EPYC, Intel Xeon).", "rev-vdW-DF2 single point on a slab, with a search for lower electronic states, 3 runs (80 to 86 atoms): 29 to 541 s each on 16 vCPUs (AMD EPYC, Intel Xeon).", "r²SCAN+rVV10 single point on a slab, with a search for lower electronic states, 2 runs (80 to 86 atoms): 156 to 289 s each on 16 vCPUs (AMD EPYC).", "optB88-vdW single point on a slab, with a search for lower electronic states, 2 runs (80 to 86 atoms): 54 to 113 s each on 16 vCPUs (AMD EPYC, Intel Xeon).", "RPBE single point on a slab, with a search for lower electronic states, 2 runs (80 to 86 atoms): 37 to 47 s each on 16 vCPUs (AMD EPYC).", "rev-vdW-DF2 force constants of an adsorbate by finite differences in the DFT code (86 atoms): 1,023 s on 16 vCPUs (Intel Xeon)."]}